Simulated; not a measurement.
{"material": "amorphous Al₂O₃", "defect": "interstitial Li", "method": "These results are calculated by density functional theory, in the hybrid HSE06 unless a key names another functional. The film is modelled by 6 periodic cells, with no surface, which were chosen from 8 for a low energy and a wide gap. First the learned potential PET-MAD-S 1.6 quenched them from the melt at about 60 K/ps, with springs to keep hot anions from pairing. r²SCAN then aged each by keeping whichever of over 100 local disturbances lowered it, and r²SCAN+rVV10 relaxed it to zero stress. Plain r²SCAN then relaxed its atoms once more. Each site is a random hollow of a cell. The film only relaxes about the defect, and isn't melted or annealed with it, so an impurity that was there during growth may be bonded otherwise. The search can move the defect by a bond or more, and to another place at each charge. Our plane-wave PAW DFT code relaxed each charge at fixed volume and spin, first in r²SCAN (500 eV) from distorted starts and from the neighbouring charges' structures, and then in HSE06 (450 eV) from the best of those, at the k-point (¼, ¼, ¼), with Γ too for the band edges. Spin–orbit coupling and zero-point motion are left out. Charged cells have Kumagai and Oba's correction, and vertical levels that of Gake et al., both in our own code, with the film's dielectric constants from perturbation theory in r²SCAN, at Γ in one to three of its cells.", "known_error": "In our tests, mostly on vacancies, H and main-group guests in oxides and nitrides, a site's thermodynamic level in HSE06 moved by 0.05 eV in VASP at the same structures (root mean square), by 0.2 in a cell four times as large, and by 0.2 with 60% more starts, which moved a mean of six sites by 0.1. Most hardly moved, and a few by 1 eV or more. Those starts moved HSE06's vertical levels by 0.4 eV, and formation energies in both HSE06 and r²SCAN by 0.2, apart from two sites in Si₃N₄. Where we compared them, HSE06's gaps of such cells lay from about 1.5 eV under measured ones (SiO₂ and AlN) to about 1 over (Nb₂O₅), so whether a level near an edge is in a real film's gap isn't settled.", "check_against_measurements": "In HSE06, eleven vertical levels in amorphous oxides were 0.9 eV from measured absorption, photoemission and detrapping energies (root mean square), which misses our bar of 0.6, though an absorption also has the attraction that these leave out. The error in a change was 1.2 eV, against 2.1 for predicting none. HSE06's thermodynamic levels in two silicate glasses failed against redox potentials in melts: under 80% of pairs were in order, and changes were worse than predicting none. A melt compensates each charge and these cells don't, and the errors follow the defect's charge, by about 1 eV for each unit.", "definitions": "A level is the Fermi level at which two relaxed charges are equal in energy, whatever barrier lies between them. A vertical level keeps the atoms of its first charge, and has no attraction between electron and hole. Each method's edges are its own highest filled and lowest empty levels of the same cell with nothing added. They can be tail states, and they and the film's own traps can lie on the miscoordinated atoms that a fast quench leaves. U is the level at which a charge gains an electron less that at which it loses one. It is given only at sites where every carrier is on or beside the defect, and the spin on the Li changes in both steps with no bond between anions made or broken, so its mean needn't be the difference of the mean levels. A carrier counts as spread if under about half of it lies in a sphere of 15 atoms' volume. So small a cell can't hold a shallow, hydrogen-like state. A state with no unpaired electron is spin-restricted. Each method has its own state of each charge, which is the lowest that it found, except that one with a spread carrier has to be 0.7 eV lower to count, and one with a carrier trapped elsewhere 0.5 eV. Charges that weren't tried can be lower, as the film itself can trap further carriers. A bond is any contact within 0.45 Å of the covalent radii's sum that no third atom bridges at over 80°. Formation energies have the Fermi level at the method's own valence edge, and exchange atoms with bcc Li. They leave out what the glass itself gained, where undoing the defect shows a gain. If the Li held all the change, its formal valence would be the charge. An atom's spin or share is that in its Voronoi cell.", "charges_tried": ["+1", "0"], "site": "5 of 6", "place_angstrom": [1.81, 0.32, 10.31], "the_host_cells_atoms_by_number_of_bonds_in_r2scan": {"Al": {"4": 24, "5": 18, "6": 2}, "O": {"2": 4, "3": 58, "4": 4}}, "structure_before_relaxing_made_from_the_r2scan_host": {"lattice_angstrom": [[10.76, 0.053, -0.124], [0.053, 10.451, 0.085], [-0.123, 0.085, 10.452]], "positions_angstrom": {"Al1": [5.57, 2.21, 2.63], "Al2": [6.56, 7.58, 10.44], "Al3": [8.26, 2.24, 7.97], "Al4": [1.29, 0.27, 4.81], "Al5": [3.82, 8.8, 1.04], "Al6": [1.55, 2.89, 6.32], "Al7": [9.18, 9.46, 0.87], "Al8": [4.74, 8.93, 8.48], "Al9": [1.46, 7.59, 5.53], "Al10": [5.71, 5.03, 8.74], "Al11": [4.79, 2.95, 6.31], "Al12": [0.52, 2.79, 3.82], "Al13": [7.01, 4.79, 1.19], "Al14": [9.42, 7.19, 7.05], "Al15": [5.37, 8.27, 4.06], "Al16": [2.75, 3.85, 2.06], "Al17": [10.48, 10.25, 8.64], "Al18": [10.44, 5.08, 5.86], "Al19": [2.83, 6.94, 2.74], "Al20": [4.54, 10.47, 5.92], "Al21": [7.46, 10.22, 8.78], "Al22": [10.41, 4.63, 1.31], "Al23": [8.62, 9.51, 6.16], "Al24": [3.4, 6.16, 10.21], "Al25": [3.14, 4.82, 4.74], "Al26": [3.12, 3.59, 9.37], "Al27": [5.78, 2.25, 10.0], "Al28": [2.93, 1.21, 8.31], "Al29": [8.92, 5.18, 9.27], "Al30": [6.13, 7.31, 6.44], "Al31": [8.54, 0.95, 3.16], "Al32": [6.01, 5.14, 3.85], "Al33": [3.06, 6.56, 7.48], "Al34": [6.32, 10.14, 1.97], "Al35": [1.05, 0.19, 1.58], "Al36": [1.97, 8.87, 8.66], "Al37": [7.49, 4.44, 6.65], "Al38": [0.41, 7.01, 9.93], "Al39": [7.26, 1.35, 5.45], "Al40": [3.32, 0.72, 3.01], "Al41": [8.61, 3.69, 3.66], "Al42": [7.81, 7.52, 2.64], "Al43": [0.09, 2.44, 9.64], "Al44": [0.0, 8.19, 3.4], "O45": [5.49, 1.46, 5.67], "O46": [1.37, 1.04, 3.14], "O47": [6.76, 8.82, 3.2], "O48": [6.01, 1.39, 1.1], "O49": [0.59, 1.65, 5.54], "O50": [2.71, 6.13, 5.79], "O51": [1.42, 7.17, 3.69], "O52": [3.29, 5.27, 3.04], "O53": [8.05, 2.66, 6.27], "O54": [7.42, 4.56, 4.71], "O55": [8.45, 0.11, 4.7], "O56": [7.04, 1.45, 9.08], "O57": [8.14, 3.91, 8.41], "O58": [0.55, 8.76, 9.71], "O59": [2.18, 8.19, 7.05], "O60": [5.66, 6.67, 4.78], "O61": [8.12, 8.06, 0.96], "O62": [2.06, 6.72, 9.09], "O63": [5.58, 8.93, 0.88], "O64": [3.78, 5.03, 8.49], "O65": [10.69, 9.37, 1.88], "O66": [9.83, 6.63, 8.74], "O67": [9.94, 9.14, 7.24], "O68": [5.09, 0.41, 3.1], "O69": [5.96, 3.98, 10.24], "O70": [1.73, 2.61, 9.02], "O71": [7.2, 2.04, 3.66], "O72": [0.63, 9.15, 4.82], "O73": [3.06, 0.19, 4.79], "O74": [4.6, 7.49, 7.51], "O75": [3.69, 2.42, 2.53], "O76": [8.96, 9.92, 9.63], "O77": [0.31, 1.04, 0.32], "O78": [3.44, 9.02, 9.66], "O79": [9.87, 1.58, 8.32], "O80": [6.56, 5.89, 7.41], "O81": [1.49, 0.12, 8.21], "O82": [6.68, 6.2, 2.35], "O83": [2.82, 10.17, 1.64], "O84": [3.09, 4.43, 0.42], "O85": [3.17, 2.38, 6.88], "O86": [5.46, 9.03, 5.64], "O87": [3.96, 8.22, 3.06], "O88": [7.87, 7.94, 6.38], "O89": [8.11, 0.08, 1.75], "O90": [8.69, 4.37, 1.95], "O91": [10.12, 4.03, 10.1], "O92": [0.2, 6.18, 1.0], "O93": [7.58, 5.92, 10.23], "O94": [5.14, 6.53, 10.01], "O95": [4.21, 10.43, 7.67], "O96": [2.98, 7.2, 1.03], "O97": [8.94, 5.47, 6.64], "O98": [10.19, 4.22, 4.36], "O99": [4.72, 4.14, 5.0], "O100": [0.75, 4.2, 7.04], "O101": [7.59, 0.22, 7.0], "O102": [0.03, 6.78, 6.06], "O103": [9.26, 7.51, 3.5], "O104": [5.93, 3.94, 2.46], "O105": [5.82, 3.59, 7.51], "O106": [4.11, 2.1, 9.4], "O107": [0.99, 3.67, 2.22], "O108": [6.44, 8.82, 8.99], "O109": [2.01, 3.51, 4.68], "O110": [9.7, 2.19, 3.15], "Li111": [1.81, 0.32, 10.31]}}, "gap_in_hse06_ev": 5.31, "gap_in_r2scan_ev": 4.22, "levels": [{"charges": "+1/0", "above_valence_edge_in_hse06_ev": 5.63, "below_conduction_edge_in_hse06_ev": -0.32, "above_valence_edge_in_r2scan_ev": 4.36, "notes_on_hse06": ["Here it lies above the conduction edge, so charge 0 is at best metastable.", "Here the spin changes on the atoms beside the Li, and hardly on the Li itself."]}], "states_in_hse06": [{"charge": "+1", "unpaired_electrons": 0, "lowest_of_the_charges_tried_at_fermi_levels": "throughout the gap", "formation_energy_in_r2scan_ev": -3.47, "correction_included_in_hse06_ev": 0.25, "bonds_of_the_added_Li": "O at 1.81, O at 1.93, O at 1.98, O at 2.04 Å", "unpaired_electrons_tried_in_either_method": [0], "starts": {"HSE06": 1, "r²SCAN": 7}, "largest_force_ev_per_angstrom": 0.017, "relaxed_positions_of_atoms_that_moved_over_0.15_angstrom": {"Al11": [4.81, 2.91, 6.46], "Al27": [5.75, 2.36, 9.75], "Al37": [7.65, 4.49, 6.54], "O48": [5.87, 1.4, 0.96], "O53": [7.89, 2.68, 6.29], "O80": [6.43, 5.65, 7.26], "O99": [4.79, 4.13, 5.17], "O100": [0.86, 4.29, 6.98], "O105": [5.56, 3.29, 7.98], "O106": [3.94, 2.03, 9.54], "Li111": [3.84, 1.3, 11.2]}}, {"charge": "0", "unpaired_electrons": 1, "carriers": "on or beside the defect", "formation_energy_in_r2scan_ev": 0.89, "bonds_of_the_added_Li": "O at 1.83, O at 1.99, O at 2.05, O at 2.13 Å", "atoms_with_most_spin": [{"atom": "Al28", "spin": 0.3, "from_the_added_atom_angstrom": 2.8, "bonds": "O at 1.85, O at 1.90, O at 1.92, O at 1.97, O at 2.01 Å"}, {"atom": "Li111", "spin": 0.12}], "other_minima": [{"uncorrected_energy_over_this_in_hse06_ev": -0.39, "unpaired_electrons": 1, "carriers": "some trapped elsewhere in the film"}], "unpaired_electrons_tried_in_either_method": [1], "starts": {"HSE06": 2, "r²SCAN": 15}, "largest_force_ev_per_angstrom": 0.029, "relaxed_positions_of_atoms_that_moved_over_0.15_angstrom": {"Al11": [4.78, 2.89, 6.5], "Al23": [8.47, 9.46, 6.12], "Al27": [5.79, 2.39, 9.76], "Al28": [2.8, 1.17, 8.49], "Al37": [7.64, 4.47, 6.55], "O48": [5.86, 1.4, 0.95], "O77": [0.18, 1.07, 0.43], "O78": [3.43, 8.79, 9.66], "O80": [6.46, 5.66, 7.27], "O81": [1.36, 0.13, 7.98], "O99": [4.78, 4.11, 5.2], "O105": [5.67, 3.3, 7.93], "O106": [4.01, 2.21, 9.54], "Li111": [3.79, 1.28, 11.09]}}]}